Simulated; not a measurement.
{"formula": "Sc3Au2In3", "space_group": "P-62m", "property": "Mössbauer parameters", "of": {"nucleus": "197Au"}, "method": {"name": "r²SCAN", "program": "dft", "known_error": "Those of linear gold(I) were 11 to 38% too small, and those of square-planar gold(III) up to 1.9 mm/s off, most of all where the measured one is near zero."}, "notes": ["Spin–orbit coupling is left out, which can move the gradients at and beside Au and In. In our tests it moved some heavy elements' by next to nothing, and Bi's in Bi₂Se₃ by over half.", "The line was fitted to shifts from −1.47 to +2.45 mm/s, so one outside that range may be further off."], "structure": {"cell": {"a": 7.557, "c": 3.411}, "sites": [["Sc", "3f", 0.4125, 0, 0], ["Au", "2d", "1/3", "2/3", 0.5], ["In", "3g", 0.7666, 0, 0.5]], "relaxed_in": "r²SCAN", "starting_structure": "a calculated one from the Open Quantum Materials Database"}, "values": {"sites": {"Au": {"isomer_shift_mm_per_s": null, "quadrupole_splitting_mm_per_s": 0.78, "Vzz_1e21_V_per_m2": 7.37, "asymmetry": 0, "Vzz_axis": "along c"}}}, "ground_state": {"method": "r²SCAN", "program": "dft", "energy_above_hull_meV_per_atom": 0, "magnetic_order": "none"}, "notes_on_the_results": {"notes": ["The parameters are for atoms at rest. Velocities are for the γ ray of 77.3 keV. The splitting has the sign of eQVzz, for the ground level's tabulated quadrupole moment Q of +547 mb (Stone, IAEA, INDC(NDS)-0833, 2021).", "At Au the isomer shift comes out as +6.01 mm/s.", "At Au, a coarser mesh of k-points changes the quadrupole splitting by 0.07 mm/s.", "By Löwdin's projections in the DFT code, Au's d orbitals hold 9.55 electrons, and dxy + dx²−y² − (dxz + dyz)/2 − dz² is −0.04, with z along the axis of Vzz. These counts move charge from anions to cations, so they compare only between sites with like neighbours, and to about 0.03 electron. A positive imbalance makes Vzz more positive, but uneven p orbitals, which aren't counted, often outweigh it.", "The isomer shift is against a source in Pt, from the density at the nucleus by a straight line that is fitted to the measured shifts of 12 sites. It misses those by nearly a fifth of their range, so the shift isn't given as a value."]}, "run_times": {"this_property": ["r²SCAN single point with electric field gradients (8 atoms, 2,904 k-points): 75 s on 4 vCPUs (Intel Xeon).", "r²SCAN single point with electric field gradients on a coarser k-mesh as a check (8 atoms, 1,539 k-points): 51 s on 4 vCPUs (Intel Xeon).", "r²SCAN single point (8 atoms, 735 k-points): 32 s on 4 vCPUs (AMD EPYC).", "Together these used 11 vCPU-minutes."]}}